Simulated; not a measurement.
{"formula": "Cr5Rh6Sn", "space_group": "Immm", "property": "Mössbauer parameters", "of": {"nucleus": "119Sn"}, "method": {"name": "r²SCAN", "program": "dft", "known_error": "In our tests its isomer shifts missed 27 measured ones by 0.12 mm/s on average, and its splittings were typically a quarter off, and too large for tin(II)."}, "notes": ["The parameters are for atoms at rest. Velocities are for the γ ray of 23.87 keV. The splitting has the sign of eQVzz, for the excited level's tabulated quadrupole moment Q of −132 mb (Stone, IAEA, INDC(NDS)-0833, 2021).", "The hyperfine field rests on the calculated magnetic order, leaves out its orbital and dipolar parts, and isn't given as a value. At Sb in Pd₂MnSb it was 15% too large (Phys. Rev. C 13, OSTI 7362589).", "The isomer shift is against CaSnO₃ or SnO₂, from the density at the nucleus by a straight line that is fitted to the measured shifts of 27 sites. How well it ranks similar crystals hasn't been tested.", "Spin–orbit coupling is left out, which can move the gradients at and beside Sn. In our tests it moved some heavy elements' by next to nothing, and Bi's in Bi₂Se₃ by over half.", "The gradients are those of the magnetic state, whose order, uneven filling of the orbitals or slight distortion can give a site a gradient or an asymmetry that the structure's symmetry forbids.", "The remaining notes are on the crystal's structure and ground state.", "r²SCAN puts the magnetic metals Cr, Fe and Co too low in energy beside many of their compounds, so one that has been made can seem unstable, most of all where that element is among its competing phases.", "r²SCAN can give a metal moments that are too large, or that the real one lacks, and can choose the wrong order.", "r²SCAN's large moments on Cr made several metals' volumes over 5% too large in our tests."], "structure": {"cell": {"a": 3.92, "b": 7.322, "c": 11.811}, "sites": [["Cr", "2a", 0, 0, 0], ["Cr", "4i", 0, 0, 0.3237], ["Cr", "4j", 0.5, 0, 0.1657], ["Rh", "4h", 0, 0.256, 0.5], ["Rh", "8l", 0, 0.2474, 0.1683], ["Sn", "2d", 0.5, 0, 0.5]], "relaxed_in": "r²SCAN", "starting_structure": "a calculated one from the Alexandria database"}, "values": {"sites": {"Sn": {"isomer_shift_mm_per_s": 1.46, "quadrupole_splitting_mm_per_s": -0.23, "Vzz_1e21_V_per_m2": 2.57, "asymmetry": 0.6, "Vzz_axis": "along a", "contact_hyperfine_field_T": null}}}, "ground_state": {"method": "r²SCAN", "program": "dft", "energy_above_hull_meV_per_atom": 29, "magnetic_order": "antiferromagnetic"}, "notes_on_the_results": {"notes": ["At Sn the calculation gives a contact hyperfine field of size 1.6 T.", "By Löwdin's projections, Sn's valence shell holds 1.35 s and 2.93 p electrons, of which the p orbital along the axis of Vzz holds 0.96 electrons, and the two across it 0.98 each on average. These counts move charge from anions to cations, so they compare only between sites with like neighbours, and to about 0.03 electron. In our tests an imbalance of under 0.2 electron followed the gradient poorly. In a few test crystals an s electron was worth about +3.6 mm/s of shift, and a p electron −0.4."]}, "run_times": {"this_property": ["r²SCAN single point with electric field gradients, 2 runs (24 atoms, spin-polarised): 1.8 min (270 k-points) and 2.4 min (546 k-points) on 16 vCPUs (Intel Xeon).", "r²SCAN single point (24 atoms, 270 k-points, spin-polarised): 2.5 min on 16 vCPUs (Intel Xeon).", "Together these used 1.8 vCPU-hours."]}}